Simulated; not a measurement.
{"formula": "U6Mn", "space_group": "I4/mcm", "property": "electric field gradients and quadrupole couplings", "method": {"name": "r²SCAN", "program": "dft", "known_error": "In our tests on 74 crystals, none a known magnet or with a U, 83 quadrupole couplings lay typically 10% from the measured ones, but small ones can be far off, and in four salts with nearly degenerate d orbitals Fe's Mössbauer splittings were mostly 1.6 to 3 times too large."}, "notes": ["The gradients are for atoms at rest. Vzz is the tensor's principal value of largest size. A coupling is the size of eQVzz/h, for the isotope's tabulated quadrupole moment Q (Stone, IAEA, INDC(NDS)-0833, 2021). A site's number counts its element's sites in the structure's order.", "Spin–orbit coupling is left out, which can move the gradients at and beside U. In our tests it moved some heavy elements' by next to nothing, and Bi's in Bi₂Se₃ by over half.", "The gradients are those of the magnetic state, whose order, uneven filling of the orbitals or slight distortion can give a site a gradient or an asymmetry that the structure's symmetry forbids. Where it makes a site's atoms differ, the largest is given. An NQR line leaves out the hyperfine field of that order, which would split it.", "The remaining notes are on the crystal's structure and ground state.", "A partly filled 5f shell has several states in r²SCAN, and a calculation can end in one that is up to 0.1 eV per atom above the lowest, with another gap and another ranking of the magnetic orders. In our tests, r²SCAN's volumes for metals with moments on uranium ran from 4% too small to 7% too large.", "DFT can miss strong correlation in the 5f bands of uranium, so the real states at the Fermi level may be quite different.", "r²SCAN can give a metal moments that are too large, or that the real one lacks, and can choose the wrong order."], "caution": "Some of these results are doubtful; see the notes after them.", "values": {"sites": {"U1": {"Vzz_1e21_V_per_m2": null}, "U2": {"Vzz_1e21_V_per_m2": null}, "Mn": {"Vzz_1e21_V_per_m2": -6.16, "asymmetry": 0.0, "Vzz_axis": "along c (towards a neighbouring Mn)", "isotope": "55Mn", "quadrupole_coupling_size_MHz": 49.2, "highest_NQR_line_MHz": 14.7}}}, "structure": {"cell": {"a": 10.138, "c": 5.335}, "sites": [["U", "8h", 0.091, 0.591, 0], ["U", "16k", 0.0983, 0.2201, 0], ["Mn", "4a", 0, 0, 0.25]], "relaxed_in": "r²SCAN", "starting_structure": "a calculated one from the Materials Project"}, "ground_state": {"method": "r²SCAN", "program": "dft", "energy_above_hull_meV_per_atom": 126, "magnetic_order": "ferrimagnetic", "kind_of_order_is_decided_in_this_method": false}, "notes_on_the_results": {"notes": ["In 10²¹ V/m², Vzz comes out as −46.2 (asymmetry 0.85) at U1 and +19.2 (asymmetry 0.12) at U2. That isn't given as a value, since the f shell may be partly filled, and this calculation can't be relied on for which of its orbitals are filled.", "By Löwdin's projections, Mn's d orbitals hold 5.81 electrons, and dxy + dx²−y² − (dxz + dyz)/2 − dz² is +0.02, with z along the axis of Vzz. These counts move charge from anions to cations, so they compare only between sites with like neighbours, and to about 0.03 electron. A positive imbalance makes Vzz more positive, but uneven p orbitals, which aren't counted, often outweigh it.", "Where the asymmetry is near 1, Vzz's sign and axis say little.", "The remaining notes are on the crystal's structure and ground state.", "The ground state's moments on uranium are the spins alone, without the orbital moments that spin–orbit coupling brings. The real moments on uranium, and their order, may be quite different, and in many such metals they vanish.", "The magnetic order is undecided, since the lowest states are too close to rank with confidence."]}, "run_times": {"this_property": ["r²SCAN single point with electric field gradients, 2 runs (14 atoms, spin-polarised): 82 s (320 k-points) and 2.3 min (768 k-points) on 16 vCPUs (AMD EPYC).", "r²SCAN single point (14 atoms, 320 k-points, spin-polarised): 1.7 min on 16 vCPUs (AMD EPYC).", "Together these used 86 vCPU-minutes."]}}